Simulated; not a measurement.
{"formula": "Dy(IO3)3", "space_group": "P2_1/c", "property": "point defect", "of": {"defect": "N on O's site", "site": ["O", "4e", 0.3664, 0.6633, 0.0474]}, "method": {"name": "r²SCAN supercell at one k-point, searched from several starting structures in PBEsol, corrected for its size, and set against HSE06's band edges", "program": "VASP 6.6.1, with our DFT code for the band edges and the permittivity, and pydefect 0.10.1 for the correction", "known_error": "Twenty-four acceptors' levels were 0.26 eV from measured ones on average, and mostly too deep; formation energies were 0.5 eV off for Schottky and Frenkel pairs, nearly all in halides, and a like calculation of neutral oxygen vacancies was 0.8 eV off."}, "notes": ["Only the nearest neighbours are listed, so longer bonds may be left out.", "The remaining notes are on the crystal's structure and ground state.", "Dy is calculated as trivalent, with its 4f electrons held in the core, so their moment and levels are left out. Its PAW file is pslibrary's, regenerated with an added f projector that was set by agreement with VASP.", "The gap in r²SCAN is usually too narrow, but the 4f levels that are left out, above all Pr's and Tb's, can really lie inside a wide gap, and make the real one narrower still.", "The ground state's values with spin–orbit coupling are our DFT code's without it, plus the changes that VASP finds in r²SCAN, since our DFT code can't add it with our PAW files that hold 4f electrons in the core."], "caution": "Some of these results are doubtful; see the notes after them.", "structure": {"cell": {"a": 7.072, "b": 8.544, "c": 13.354, "beta": 99.3}, "sites": [["Dy", "4e", 0.17, 0.2426, 0.1452], ["I", "4e", 0.1641, 0.704, 0.1107], ["I", "4e", 0.2683, 0.025, 0.8894], ["I", "4e", 0.3298, 0.5448, 0.8558], ["O", "4e", 0.0206, 0.5268, 0.3893], ["O", "4e", 0.0313, 0.167, 0.4915], ["O", "4e", 0.1503, 0.6971, 0.8233], ["O", "4e", 0.1489, 0.5236, 0.1807], ["O", "4e", 0.2217, 0.2119, 0.8234], ["O", "4e", 0.3221, 0.0847, 0.0201], ["O", "4e", 0.3369, 0.0307, 0.2296], ["O", "4e", 0.3664, 0.6633, 0.0474], ["O", "4e", 0.4675, 0.1716, 0.6399]], "relaxed_in": "r²SCAN", "starting_structure": "a calculated one from the Materials Project"}, "values": {"stable_charges": null, "transition_levels": null, "formation_energy_with_fermi_level_at_valence_band_top_eV": null, "formation_energy_with_fermi_level_in_mid_gap_eV": null}, "ground_state": {"method": "r²SCAN", "program": "our DFT code", "energy_above_hull_meV_per_atom": 0, "magnetic_order_without_4f_moments": "none"}, "notes_on_the_results": {"notes": ["Charges from +3 to −1 were calculated, in a supercell of 104 atoms whose images lie 11.1 Å apart. There, at one mean-value k-point, away from Γ, VASP relaxed 19 defect structures with PBEsol, and then, with r²SCAN, the best at each charge that the defect held. A relaxation stops, often at its first step in the second functional, once it is predicted to gain under 4 meV more in the first or 8 meV in the second, and that gain is counted. One that runs out of steps may have up to 50 meV left. The size correction (after Kumagai and Oba) uses a static permittivity of 8.3 to 9.8 by axis. Of three sites it is on the one that is lowest at a charge of −1, by 0.06 and 0.46 eV in PBEsol. Its other charges were started only there, and on another site its levels may differ. Of the nine sites that O has, only three were calculated.", "The band edges are HSE06's, by our DFT code, 4.9 eV apart. Aligned by the mean electrostatic potential, HSE06's valence-band top lies 0.59 eV below r²SCAN's, and its conduction-band bottom 0.37 eV above r²SCAN's, whose gap is 3.94 eV with the supercell's settings. These values leave out spin–orbit coupling, which narrows the ground state's gap by 0.05 eV. The 4f electrons of Dy are held in the core, so any band edge, level or trapping that they would bring is left out. Unless it is said below, a deep level stays put while those edges move, so its depth changes by that edge's shift.", "The defect's levels aren't settled, since at a charge of +2 a run didn't finish or didn't settle.", "The study goes on without counting those runs of the defect, so none of the numbers below is settled. As the Fermi level rises through the gap, the defect's charge goes from +3 to +2, then 0, then −1. (+3/+2) lies 0.86 eV above the valence-band top and 4.04 eV below the conduction-band bottom. (+2/0) lies 1.44 eV above the valence-band top and 3.46 eV below the conduction-band bottom. It takes more than one electron at once (negative U), and there the charge +1 lies 1.03 eV higher. (0/−1) lies 2.56 eV above the valence-band top and 2.34 eV below the conduction-band bottom. A missing state could only deepen the acceptor level.", "At a charge of −1, it has 1 I at 1.83 Å, where O had 1 I at 1.81 Å, and lies 0.3 Å off the site. At a charge of 0, with one unpaired electron and 87% of the atoms' spin on one N and one O, it has 1 O at 1.25 Å, where O had 1 I at 1.81 Å (of which 1 I is now 2.20 Å away), and lies 1.5 Å off the site, and one I atom has moved 1.2 Å off its site. At a charge of +2, with one unpaired electron and 73% of the atoms' spin on one N and one O, it has 1 O at 1.23 Å, where O had 1 I at 1.81 Å (of which 1 I is now 2.55 Å away), and lies 1.1 Å off the site, and one I atom has moved 1.0 Å away from the defect's site. At a charge of +3, it has 1 O at 1.16 Å, where O had 1 I at 1.81 Å (of which 1 I is now 2.63 Å away), and lies 0.3 Å off the site, and one O atom has moved 1.4 Å towards the defect's site.", "Formation energy, not settled: 4.98 eV with the Fermi level in mid-gap (1.22 eV at the valence-band top and 2.63 eV at the conduction-band bottom), with chemical potentials, counted from the elements at 0 K, of −1.03 eV for N and −0.06 eV for O, in equilibrium with I₂ gas at 1000 K and 1 bar, N₂ gas at 1000 K and 1 bar and solid DyO(IO₃) (structure by analogy). By these energies the crystal can't form from I₂ and O₂ at 1000 K and 1 bar (−1.06 eV for I and −1.10 eV for O), so the growth that needs the least of those gases is taken, whether or not it is the best. The competing phases have Dy only as trivalent, so a real phase with another valence could raise the defect's least cost.", "At a charge of −1 the defect can capture a hole from the valence-band top, which frees 2.56 eV. Its luminescence isn't settled, since its levels aren't, so these numbers are only for information. The atoms then rearrange, by 15.7 amu^½ Å in mass-weighted distance, and give 1.26 eV to phonons, so the emission peaks at 1.30 eV. Of that relaxation, 0.26 eV is the correction for the cell's size, mostly for the ions' polarisation beyond it. The motion and its forces are only those within the cell. An atom moves by 1.5 Å or more, so that distance is too long if a like site lies nearer. By the forces that set off that motion, the phonons' mean energy is 40 meV, and so the Huang–Rhys factor is 32. That makes the band 0.53 eV wide at half its height in the cold, and 0.66 eV at 300 K. The two states' parabolas cross 0.33 eV up, which is the classical barrier to capture without light. Any error in HSE06's gap passes into these energies.", "At a charge of +2 at least one starting structure didn't settle, or rearranged the whole cell, and is left out.", "Another form of this crystal is 5 meV per atom lower, so this one may be unstable to a distortion that this supercell can't hold."]}, "run_times": {"this_property": ["Our DFT code, r²SCAN single point (52 atoms, 18 k-points): 11 s on 16 vCPUs (AMD EPYC).", "Our DFT code, HSE06 single point with band energies (52 atoms, 12 k-points, bands at 3 k-points): 6.0 min on 32 vCPUs (AMD EPYC).", "Our DFT code, r²SCAN single point with band energies (52 atoms, 24 k-points, bands at 4 k-points): 29 s on 16 vCPUs (AMD EPYC).", "Our DFT code, r²SCAN DFPT Γ-point phonons, permittivity and Born charges with their ground state (52 atoms, 18 k-points, 32-point k-mesh for the field's response in a reduced basis): 1.8 h on 16 vCPUs (AMD EPYC).", "pydefect, finite-size charge corrections, 27 runs: 2 to 4 s each on 4 vCPUs, summing to 72 s.", "Its runs, timed or not, include those on the perfect crystal, and any on an element, but not those behind its hull of competing phases."]}}